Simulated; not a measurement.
{"material": "Re(0001) on WSi₂(101) (molybdenum disilicide structure)", "family": "metal films on ceramics with which they would react", "design": {"metal": "Re(0001)", "substrate": "WSi2(101)"}, "interface": "Re(0001) on WSi₂(101) (molybdenum disilicide structure)", "metal_structure": "hcp", "model": "A clean film on a clean face, at 0 K. It is strained to a common cell with at least six of its atoms to a layer, and never to a smaller one or a multiple of that, even where the two lattices match, so it usually meets the face at many different sites. The work of adhesion is the work to part them, or twice the metal's surface energy if that is less. The contact angle follows from it by the Young–Dupré equation.", "method": "r²SCAN+rVV10 with PAW at 450 eV, in the DFT code. The learned potential PET-MAD searched for the face's reconstruction and the film's placing, and DFT relaxed the lowest that it found, with the ceramic's lower half held and the film's outer layers rigid. There is no dipole correction. Each material's crystal and surface energy, and an insulator's band edges, were calculated once beforehand, and aren't among this design's timed runs.", "check_against_measurements": {"summary": "This method failed its check. On 45 pairs that would react, changes in the work of adhesion were 1.3 J/m² from those of liquid drops, mostly read at second hand, where 0.45 was allowed and predicting none gives 0.94. Under half of the large changes had the right sign. The drops' works were divided by 0.78, for temperature. A real drop lies on the products of its reaction, while this film lies on the unreacted crystal. The angle was not scored, and the height and any barrier are unchecked.", "properties": {}}, "work_of_adhesion_J_per_m2": 4.39, "work_to_part_J_per_m2": 4.39, "work_to_part_before_sides_relax_J_per_m2": 5.03, "work_to_part_by_PET_MAD_J_per_m2": 4.15, "given_back_as_sides_relax_J_per_m2": {"film": 0.34, "ceramic": 0.3}, "contact_angle_degrees": 68, "metal_surface_energy_J_per_m2": 3.21, "ceramic_surface_energy_mean_of_both_faces_J_per_m2": 2.57, "first_layer_above_highest_ceramic_atom_angstrom": 1.89, "first_layer_to_nearest_ceramic_atom": {"Re–Si": {"least_angstrom": 2.3, "mean_angstrom": 2.48, "film_atoms": 12, "film_atoms_near_the_least": 10, "near_means_within_angstrom": 0.35}, "Re–W": {"least_angstrom": 2.81, "mean_angstrom": 3.12, "film_atoms": 12, "film_atoms_near_the_least": 6, "near_means_within_angstrom": 0.35}}, "in_the_top_angstrom_of_a_cell_of_the_bare_face": "1 Si and 1 W", "area_angstrom2": 81.1, "film_principal_strains": [0.0208, 0.0085], "angle_as_laid_between_film_shortest_in_plane_bond_and_face_shortest_repeat_degrees": 30.3, "k_mesh": [3, 3, 1], "crystals": ["WSi₂ is indexed in I4/mmm, with a = 3.205 Å, c = 7.796 Å, as DFT relaxed it. It started from the Crystallography Open Database's entry 1532195, which PET-MAD relaxed first."], "structure_relaxed_by_PET_MAD": {"cell_angstrom": [[-7.878, 2.996, 0.0], [-3.418, -8.988, 0.0], [0.0, 0.0, 27.229]], "elements": ["Si", "Si", "Si", "Si", "Si", "Si", "W", "W", "W", "W", "W", "W", "Si", "Si", "Si", "Si", "Si", "Si", "Si", "Si", "Si", "Si", "Si", "Si", "W", "W", "W", "W", "W", "W", "Si", "Si", "Si", "Si", "Si", "Si", "Si", "Si", "Si", "Si", "Si", "Si", "W", "W", "W", "W", "W", "W", "Si", "Si", "Si", "Si", "Si", "Si", "Re", "Re", "Re", "Re", "Re", "Re", "Re", "Re", "Re", "Re", "Re", "Re", "Re", "Re", "Re", "Re", "Re", "Re", "Re", "Re", "Re", "Re", "Re", "Re", "Re", "Re", "Re", "Re", "Re", "Re", "Re", "Re", "Re", "Re", "Re", "Re", "Re", "Re", "Re", "Re", "Re", "Re", "Re", "Re", "Re", "Re", "Re", "Re"], "positions_angstrom": [[-5.544, -4.75, 5.5], [-10.053, -4.75, 5.5], [-4.405, -1.754, 5.5], [-8.914, -1.754, 5.5], [-6.684, -7.746, 5.5], [-7.774, 1.242, 5.5], [-3.324, -3.881, 6.45], [-7.833, -3.881, 6.45], [-2.185, -0.885, 6.45], [-6.694, -0.885, 6.45], [-4.464, -6.877, 6.45], [-5.554, 2.111, 6.45], [-5.611, -3.011, 7.328], [-10.12, -3.011, 7.328], [-4.471, -0.015, 7.328], [-8.98, -0.015, 7.328], [-6.75, -6.007, 7.328], [-7.841, 2.981, 7.328], [-4.492, -5.151, 8.339], [-9.001, -5.151, 8.339], [-3.353, -2.155, 8.339], [-7.862, -2.155, 8.339], [-2.213, 0.842, 8.339], [-6.722, 0.842, 8.339], [-2.23, -4.296, 9.342], [-6.739, -4.296, 9.342], [-1.091, -1.3, 9.342], [-5.6, -1.3, 9.342], [-3.37, -7.292, 9.342], [-4.46, 1.696, 9.342], [-4.493, -3.478, 10.298], [-9.018, -3.435, 10.37], [-3.33, -0.407, 10.295], [-7.844, -0.446, 10.308], [-5.638, -6.429, 10.379], [-6.735, 2.562, 10.372], [-3.345, -5.56, 11.356], [-7.859, -5.578, 11.345], [-2.208, -2.583, 11.222], [-6.734, -2.615, 11.267], [-1.08, 0.383, 11.35], [-5.585, 0.428, 11.289], [-5.622, -4.685, 12.346], [-10.171, -4.706, 12.383], [-4.461, -1.732, 12.088], [-8.952, -1.652, 12.301], [-3.376, 1.251, 12.344], [-7.866, 1.188, 12.318], [-3.305, -3.69, 13.143], [-7.929, -3.828, 13.218], [-2.286, -1.0, 13.144], [-6.546, -1.0, 13.059], [-4.622, -6.838, 13.177], [-5.654, 2.179, 13.202], [-8.87, -5.132, 15.144], [-11.026, -6.827, 14.98], [-7.265, -0.52, 15.188], [-9.352, -2.452, 15.009], [-11.361, -4.157, 15.231], [-13.665, -5.764, 15.192], [-9.745, 0.326, 15.011], [-12.013, -1.48, 15.215], [-14.13, -3.151, 14.97], [-8.307, -7.916, 15.19], [-12.438, 1.383, 14.854], [-6.58, -3.373, 15.177], [-8.275, -3.598, 17.233], [-10.422, -5.391, 17.318], [-10.001, -8.077, 17.254], [-8.784, -0.89, 17.263], [-10.889, -2.612, 17.306], [-13.078, -4.33, 17.285], [-12.605, -7.126, 17.217], [-11.375, 0.145, 17.185], [-13.558, -1.617, 17.32], [-7.801, -6.372, 17.255], [-15.229, -6.153, 17.277], [-6.103, -1.827, 17.255], [-8.851, -5.113, 19.504], [-11.019, -6.861, 19.504], [-7.142, -0.619, 19.504], [-9.31, -2.367, 19.504], [-11.477, -4.114, 19.504], [-13.645, -5.862, 19.504], [-9.768, 0.38, 19.504], [-11.936, -1.368, 19.504], [-14.103, -3.116, 19.504], [-8.393, -7.86, 19.504], [-12.394, 1.378, 19.504], [-6.684, -3.366, 19.504], [-8.282, -3.615, 21.729], [-10.449, -5.363, 21.729], [-9.991, -8.109, 21.729], [-8.74, -0.869, 21.729], [-10.908, -2.616, 21.729], [-13.075, -4.364, 21.729], [-12.617, -7.111, 21.729], [-11.366, 0.13, 21.729], [-13.534, -1.618, 21.729], [-7.823, -6.362, 21.729], [-15.243, -6.112, 21.729], [-6.114, -1.868, 21.729]]}, "structure_relaxed_by_DFT": {"cell_angstrom": [[-7.878, 2.996, 0.0], [-3.418, -8.988, 0.0], [0.0, 0.0, 27.229]], "elements": ["Si", "Si", "Si", "Si", "Si", "Si", "W", "W", "W", "W", "W", "W", "Si", "Si", "Si", "Si", "Si", "Si", "Si", "Si", "Si", "Si", "Si", "Si", "W", "W", "W", "W", "W", "W", "Si", "Si", "Si", "Si", "Si", "Si", "Si", "Si", "Si", "Si", "Si", "Si", "W", "W", "W", "W", "W", "W", "Si", "Si", "Si", "Si", "Si", "Si", "Re", "Re", "Re", "Re", "Re", "Re", "Re", "Re", "Re", "Re", "Re", "Re", "Re", "Re", "Re", "Re", "Re", "Re", "Re", "Re", "Re", "Re", "Re", "Re", "Re", "Re", "Re", "Re", "Re", "Re", "Re", "Re", "Re", "Re", "Re", "Re", "Re", "Re", "Re", "Re", "Re", "Re", "Re", "Re", "Re", "Re", "Re", "Re"], "positions_angstrom": [[-5.544, -4.75, 5.5], [-10.053, -4.75, 5.5], [-4.405, -1.754, 5.5], [-8.914, -1.754, 5.5], [-6.684, -7.746, 5.5], [-7.774, 1.242, 5.5], [-3.324, -3.881, 6.45], [-7.833, -3.881, 6.45], [-2.185, -0.885, 6.45], [-6.694, -0.885, 6.45], [-4.464, -6.877, 6.45], [-5.554, 2.111, 6.45], [-5.611, -3.011, 7.328], [-10.12, -3.011, 7.328], [-4.471, -0.015, 7.328], [-8.98, -0.015, 7.328], [-6.75, -6.007, 7.328], [-7.841, 2.981, 7.328], [-4.492, -5.151, 8.339], [-9.001, -5.151, 8.339], [-3.353, -2.155, 8.339], [-7.862, -2.155, 8.339], [-2.213, 0.842, 8.339], [-6.722, 0.842, 8.339], [-2.23, -4.296, 9.342], [-6.739, -4.296, 9.342], [-1.091, -1.3, 9.342], [-5.6, -1.3, 9.342], [-3.37, -7.292, 9.342], [-4.46, 1.696, 9.342], [-4.488, -3.482, 10.277], [-9.021, -3.439, 10.36], [-3.317, -0.402, 10.284], [-7.846, -0.443, 10.306], [-5.639, -6.426, 10.376], [-6.737, 2.568, 10.372], [-3.342, -5.541, 11.367], [-7.871, -5.569, 11.357], [-2.225, -2.573, 11.224], [-6.76, -2.604, 11.258], [-1.094, 0.369, 11.371], [-5.606, 0.428, 11.302], [-5.646, -4.648, 12.346], [-10.2, -4.7, 12.385], [-4.482, -1.726, 12.031], [-8.977, -1.625, 12.286], [-3.404, 1.248, 12.356], [-7.9, 1.18, 12.342], [-3.315, -3.637, 13.144], [-7.964, -3.794, 13.206], [-2.342, -1.036, 13.162], [-6.521, -1.068, 13.075], [-4.644, -6.804, 13.164], [-5.666, 2.182, 13.195], [-8.88, -5.137, 15.147], [-11.019, -6.81, 14.954], [-7.265, -0.508, 15.173], [-9.351, -2.439, 15.051], [-11.383, -4.162, 15.204], [-13.68, -5.775, 15.187], [-9.73, 0.31, 15.002], [-12.011, -1.478, 15.201], [-14.146, -3.14, 14.986], [-8.328, -7.92, 15.185], [-12.438, 1.369, 14.845], [-6.596, -3.377, 15.169], [-8.283, -3.615, 17.211], [-10.435, -5.385, 17.268], [-10.002, -8.085, 17.227], [-8.779, -0.906, 17.229], [-10.897, -2.613, 17.274], [-13.07, -4.349, 17.244], [-12.609, -7.134, 17.189], [-11.371, 0.144, 17.155], [-13.557, -1.621, 17.264], [-7.805, -6.371, 17.23], [-15.247, -6.158, 17.242], [-6.118, -1.844, 17.212], [-8.854, -5.124, 19.484], [-11.022, -6.871, 19.484], [-7.145, -0.63, 19.484], [-9.313, -2.377, 19.484], [-11.48, -4.125, 19.484], [-13.648, -5.873, 19.484], [-9.771, 0.369, 19.484], [-11.939, -1.379, 19.484], [-14.106, -3.126, 19.484], [-8.396, -7.87, 19.484], [-12.397, 1.368, 19.484], [-6.687, -3.376, 19.484], [-8.285, -3.626, 21.709], [-10.452, -5.374, 21.709], [-9.994, -8.12, 21.709], [-8.743, -0.879, 21.709], [-10.911, -2.627, 21.709], [-13.078, -4.375, 21.709], [-12.62, -7.121, 21.709], [-11.369, 0.119, 21.709], [-13.537, -1.628, 21.709], [-7.826, -6.372, 21.709], [-15.246, -6.122, 21.709], [-6.117, -1.878, 21.709]]}, "notes_on_the_results": {"warnings": ["By PET-MAD's energies of known phases, these two would react, by 0.04 eV an atom. This is their contact before any new phase has grown."]}, "run_times": ["search of a film's placings with PET-MAD (102 atoms): 74 s on 16 vCPUs (AMD EPYC).", "r²SCAN+rVV10 relaxation of a slab, 5 runs (48 to 102 atoms): 34 to 272 s each on 16 vCPUs (AMD EPYC, Intel Xeon)."]}